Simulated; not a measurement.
{"formula": "CdZn4Te4Se", "space_group": "Imm2", "property": "self-trapping of a carrier as a small polaron", "of": {"carrier": "electron"}, "method": {"name": "r²SCAN+rVV10 supercell at one k-point, searched from several distortions in PBEsol, with the carrier's self-interaction avoided by taking its energy from an orbital of the distorted, neutral cell and its forces from a run with a twentieth of it", "program": "VASP 6.6.1, with our DFT code for the permittivities", "known_error": "In 34 cases in oxides and halides, of which only three were free holes, it agreed with measurement on whether a carrier traps itself."}, "notes": ["A starting distortion around a single atom was calculated for Zn and Cd, and for no other element.", "Only a few of the crystal's bonds and sites were distorted, so a trap elsewhere isn't ruled out.", "The values leave out spin–orbit coupling.", "The remaining notes are on the crystal's structure and ground state.", "The gap in r²SCAN+rVV10 is typically 20 to 30% too narrow, by our tests.", "With spin–orbit coupling a gap in r²SCAN+rVV10 is usually too narrow, so it needn't be nearer the real one than the gap without."], "values": {"trapping_energy_eV": 0.0}, "structure": {"cell": {"a": 4.304, "b": 21.417, "c": 6.097}, "sites": [["Cd", "2a", 0, 0, 0], ["Zn", "4d", 0, 0.2029, 0.0334], ["Zn", "4d", 0, 0.4032, 0.0313], ["Te", "4d", 0, 0.1029, 0.2845], ["Te", "4d", 0, 0.3027, 0.2844], ["Se", "2b", 0, 0.5, 0.2459]], "relaxed_in": "r²SCAN+rVV10", "starting_structure": "a calculated one, made by putting other elements into a structure from the Materials Project or the Crystallography Open Database and relaxing it with the learned potential PET-OMat"}, "ground_state": {"method": "r²SCAN+rVV10", "program": "our DFT code", "energy_above_hull_meV_per_atom": 13, "magnetic_order": "none"}, "notes_on_the_results": {"notes": ["The supercell has 50 atoms, and its images lie 10.5 Å apart. In that cell, at one mean-value k-point, away from Γ, VASP relaxed four starting distortions with PBEsol, in which none bound the electron, and then the likeliest of them with r²SCAN+rVV10. In r²SCAN+rVV10, at that k-point, the undistorted cell's lowest empty orbital is 39% on Te, 31% on Zn, 15% on Se and 15% on Cd, counting only what lies within spheres about the atoms, which would miss much of it if it is s-like.", "No self-trapped electron was found. From the likeliest starting structure it spread too far to count as localised in both functionals, even when the forces that it exerts on the atoms were artificially increased. So the trapping energy is given as 0. A large polaron, wider than the cell, isn't ruled out."]}, "run_times": {"this_property": ["Our DFT code, r²SCAN single point, 2 runs (10 atoms): 8 s (36 k-points) and 19 s (200 k-points) on 4 vCPUs (AMD EPYC 9R45).", "Our DFT code, r²SCAN single point with band energies, 2 runs (10 atoms, 36 k-points): 14 s (bands at 4 k-points) and 42 s (bands at 60 k-points) on 4 vCPUs (Intel Xeon).", "Our DFT code, r²SCAN DFPT Γ-point phonons, permittivity and Born charges with their ground state (10 atoms, 64 k-points, 432-point k-mesh for the density and further k-points of its own for the field's response): 2.0 min on 16 vCPUs (AMD EPYC).", "pydefect, finite-size charge corrections: 2 s on 4 vCPUs (Intel Xeon)."]}}